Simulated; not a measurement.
{"formula": "Na3PO4·3H2O", "space_group": "R3", "property": "relaxed structure and formation energy", "method": {"name": "r²SCAN", "program": "dft", "known_error": "On oxides and halides in our tests, it missed measured formation enthalpies by 0.07 eV per atom and volumes by 1% on average. Its competing phases and elements may have used any of our builds. Put on one zero, their energies agreed within 0.13 meV per atom in nine of ten, but about one magnetic run in fifty ended in another state."}, "notes": ["A learned potential took the relaxation's first steps, and DFT finished it. No distortion of lower symmetry was looked for, except any that an order of spins or orbitals brings, so the crystal may be unstable against one.", "The hull is built from a list of measured and predicted phases of these elements, in the same method. Most of those were relaxed by a learned potential and then loosely by DFT, which in a few left the potential's cell as it was.", "The formation energy leaves out zero-point energy, which matters with so much hydrogen.", "A label such as H1 counts that element's sites, in the structure's order.", "The formation energy is relative to bcc Na, H₂ molecules, black P (measured enthalpies usually start from red P or else from white P, which lies higher) and O₂ molecules.", "Our list of phases has no other structure of this formula, so none was compared.", "The gap in r²SCAN is typically 20 to 30% too narrow, by our tests."], "values": {"formation_energy_eV_per_atom": -1.681, "energy_above_hull_meV_per_atom": 0, "cohesive_energy_eV_per_atom": 4.06, "band_gap_eV": 5.46, "gap_is_direct": false, "least_direct_gap_eV": 5.64, "density_g_per_cm3": 2.4, "volume_Å3_per_atom": 8.89, "magnetic_order": "none", "dimensions_of_bonding": 3, "is_polar": true, "nearest_neighbours_Å": {"H–O": 0.99, "P–O": 1.53, "Na–O": 2.28}, "neighbours": {"Na": "6 O (5 at 2.28 to 2.42 and 1 at 2.72 Å) [NaO₆ octahedron, uneven bonds, angles 77 to 110°]", "H1": "1 O at 0.99 Å, facing 1 O at 1.77 Å (O–H···O 173°)", "H2": "1 O at 0.99 Å, facing 1 O at 1.72 Å (O–H···O 171°)", "P": "4 O (1 at 1.53 and 3 at 1.56 Å)", "O1": "1 P at 1.53 Å and 3 Na at 2.37 Å", "O2": "1 P at 1.56 Å and 2 Na at 2.28 and 2.72 Å", "O3": "2 H at 0.99 Å (103° apart) and 3 Na (1 at 2.39, 1 at 2.41 and 1 at 2.42 Å)"}, "shortest_distances_of_other_pairs_Å": {"Na–Na": 3.0}, "lowest_mixture_of_other_formulas": [{"formula": "Na6(PO4)2·H2O", "space_group": "C2/c", "share_of_atoms": 0.559, "formation_energy_eV_per_atom": -2.17, "structure_is_from": "the Materials Project"}, {"formula": "H2O", "space_group": "Cmc2_1", "share_of_atoms": 0.441, "formation_energy_eV_per_atom": -1.045, "structure_is_from": "the Materials Project"}], "energy_above_that_mixture_meV_per_atom": -7}, "structure": {"cell": {"a": 8.316, "c": 7.569}, "sites": [["Na", "9b", 0.0162, 0.2291, 0], ["H", "9b", 0.0266, 0.6835, 0.1998], ["H", "9b", 0.0356, 0.8404, 0.3175], ["P", "3a", 0, 0, 0.5999], ["O", "3a", 0, 0, 0.8024], ["O", "9b", 0.0783, 0.1999, 0.5248], ["O", "9b", 0.1249, 0.6846, 0.8716]], "relaxed_in": "r²SCAN", "before_relaxation": {"source": "a guess, made by putting other elements into another crystal's structure, and relaxing or resizing it with learned potentials", "space_group": "R3", "cell": {"a": 8.326, "c": 7.545}, "sites": [["Na", "9b", 0.015, 0.2291, 0], ["H", "9b", 0.0286, 0.6856, 0.1999], ["H", "9b", 0.0361, 0.8414, 0.318], ["P", "3a", 0, 0, 0.601], ["O", "3a", 0, 0, 0.8044], ["O", "9b", 0.0781, 0.1999, 0.5257], ["O", "9b", 0.125, 0.6834, 0.8714]]}}, "notes_on_the_results": {"notes": ["Through its 6 O, Na shares edges with 4 Na, and corners with 2 Na (Na–O–Na 161°) and 3 P. Through its 4 O, P shares corners with 9 Na.", "The relaxed crystal is itself among the listed phases, one built by analogy with a form of Na₃VO₇H₆.", "No moments survive from a start with parallel spins.", "The band gap is indirect, from the zone-boundary point k = (0.5, 0.5, 0) to Γ. The least direct gap lies at Γ. Here k is in the reciprocal axes of the conventional cell."]}, "run_times": {"relaxation_and_ground_state": ["The learned potential PET-MAD, first guess at the structure, which DFT may not use (17 atoms): 12 s on 4 vCPUs (AMD EPYC).", "r²SCAN single point, 2 runs (17 atoms): 20 s (275 k-points) and 23 s (81 k-points, spin-polarised) on 4 vCPUs (Intel Xeon).", "r²SCAN relaxation (17 atoms, 81 k-points, 6 steps): 5 s on 16 vCPUs (Intel Xeon).", "r²SCAN single point with band energies (17 atoms, 81 k-points, bands at 80 k-points): 10 s on 16 vCPUs (Intel Xeon).", "r²SCAN single point with band energies (17 atoms, 81 k-points, bands at 25 k-points): 9 s on 4 vCPUs (AMD EPYC).", "Together these used 8.3 vCPU-minutes."]}}